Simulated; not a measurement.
{"formula": "CsPbPS4", "space_group": "Pnma", "property": "Bader charges", "method": {"name": "r²SCAN+rVV10, with Bader's analysis of the density", "program": "our DFT code", "known_error": "In our tests on over 100 crystals, our DFT code's and VASP's mean charges of an element differed by 0.01 e in the median, and by about 0.3 e at most, in perchlorates, where our DFT code's match a calculation with all the electrons."}, "notes": ["A Bader charge is not an oxidation state: in a salt it's usually smaller, and in an alloy it also counts how the atoms share the space.", "Our own script averages the atoms' charges, and gives any maximum of the density on a bond between two like atoms of a non-metal or metalloid to those atoms.", "The values leave out spin–orbit coupling.", "The remaining notes are on the crystal's structure and ground state.", "The gap in r²SCAN+rVV10 is typically 20 to 30% too narrow, by our tests.", "With spin–orbit coupling a gap in r²SCAN+rVV10 is usually too narrow, so it needn't be nearer the real one than the gap without."], "structure": {"cell": {"a": 17.941, "b": 6.77, "c": 6.357}, "sites": [["Cs", "4c", 0.2066, 0.25, 0.0453], ["Pb", "4c", 0.484, 0.25, 0.7907], ["P", "4c", 0.4057, 0.25, 0.2815], ["S", "4c", 0.0181, 0.25, 0.1544], ["S", "4c", 0.3439, 0.25, 0.5492], ["S", "8d", 0.1169, 0.5055, 0.6028]], "relaxed_in": "r²SCAN+rVV10", "starting_structure": "a measured one from the Crystallography Open Database"}, "values": {"mean_charges_e": {"Cs": 0.84, "Pb": 1.16, "P": 1.61, "S": -0.9}, "mean_basin_volumes_Å3": {"Cs": 38.0, "Pb": 23.6, "P": 9.7, "S": 30.4}}, "ground_state": {"method": "r²SCAN+rVV10", "program": "our DFT code", "energy_above_hull_meV_per_atom": 0, "magnetic_order": "none"}, "run_times": {"this_property": ["Our DFT code, r²SCAN+rVV10 single point with Bader charges (28 atoms, 60 k-points): 25 s on 16 vCPUs (AMD EPYC)."]}}